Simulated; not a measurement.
{"formula": "SnO2", "space_group": "P4_2/mnm", "property": "sound speeds, the Debye temperature, and rough estimates of the thermal conductivity", "method": {"name": "Christoffel's equation for sound, starting from the crystal as relaxed in rev-vdW-DF2", "program": "VASP 6.6.1", "run_in": "rev-vdW-DF2", "by_quantity": ["Debye temperature, longitudinal speed of sound, transverse speed of sound: rev-vdW-DF2, from the elastic constants"], "in_general": "The elastic constants, from strained cells in the ground state's own method, give the speeds and the Debye temperature. Cahill's model gives the conductivity of a glass, and Slack's formula a rough one for the crystal, with no scattering calculated and the anharmonicity guessed from Poisson's ratio. In our test on 51 measured crystals, with r²SCAN's elastic constants, Slack's was typically off by a factor of 2.6, either way. The ground state's own program gives the stresses. Our own scripts fit the elastic constants to them, and apply the published formulas."}, "structure": {"cell": {"a": 4.791, "c": 3.231}, "sites": [["Sn", "2a", 0, 0, 0], ["O", "4f", 0.3063, 0.3063, 0]], "relaxed_in": "rev-vdW-DF2", "starting_structure": "a measured one from the Crystallography Open Database"}, "values": {"longitudinal_sound_speed_of_a_polycrystal_in_km/s": 6.64, "shear_sound_speed_of_a_polycrystal_in_km/s": 3.57, "Debye_mean_of_the_sound_speeds_in_km/s": 3.88, "highest_sound_speed_in_any_direction_in_km/s": 7.58, "lowest_sound_speed_in_any_direction_in_km/s": 2.2, "acoustic_impedance_of_a_polycrystal_in_MRayl": 44.8, "Debye_temperature_from_the_elastic_constants_in_K": 499, "least_lattice_thermal_conductivity_at_300_K_by_Cahill's_model_in_W/(m_K)": 1.18, "lattice_thermal_conductivity_at_300_K_by_Slack's_formula_in_W/(m_K)": 14.8}, "notes_on_the_results": {"notes": ["Sound, from the elastic constants by VASP's rev-vdW-DF2: in a polycrystal 6.64 km/s lengthwise and 3.57 in shear, from a bulk modulus of 183 GPa, a shear modulus of 86.1 GPa and a density of 6.75 g/cm³. Its acoustic impedance is 44.8 MRayl.", "The three waves' speeds in km/s are 5.72, 5.27 and 3.61 along a; 7.58, 3.61 and 3.61 along c. Over all directions they range from 2.20 to 7.58.", "Debye temperature: 499 K, from a mean speed of 3.88 km/s, which is over the single crystal's directions and weights the slowest waves most.", "Cahill's model gives 1.18 W/(m K) at 300 K for the conductivity that its lattice would have as a glass, which is roughly the least that it could have.", "Slack's formula gives 15 W/(m K) at 300 K, for 6 atoms in the primitive cell and a Grüneisen parameter of 1.75, which is only guessed from Poisson's ratio, 0.30. No scattering of phonons was calculated."]}, "run_times": {"this_calculation": ["The learned potential PET-OMat, finite-difference Hessian to precondition DFT's relaxation, 4 runs (6 atoms): 9 to 10 s each on 4 vCPUs (AMD EPYC), summing to 37 s.", "VASP, rev-vdW-DF2 relaxation in a fixed cell for the elastic constants, 4 runs (6 atoms, 648 k-points): from 94 s (2 steps) to 6.0 min (5 steps) on 16 vCPUs (AMD EPYC), summing to 15 min.", "Together these used 4.0 vCPU-hours."]}}